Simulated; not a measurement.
{"formula": "InCr(BF4)F2", "space_group": "P1", "property": "lattice thermal conductivity", "of": {"temperature_K": 300}, "method": {"name": "the phonons' Boltzmann equation with three-phonon, four-phonon and isotope scattering but none by spins, and wave-like tunnelling between branches, on forces from r²SCAN+U", "program": "The DFT code, phono3py 4.13 and FourPhonon 1.3, with our own scripts for the force constants", "known_error": "In our tests near 300 K, some in PBEsol, crystals that were too anharmonic for this method or had imaginary modes came out at 0.3 to 4 times the measured value."}, "notes": ["The crystal is taken as perfectly ordered, and any mixing of its elements on one kind of site, as in a solid solution, would usually lower the conductivity, and greatly if their masses differ widely.", "The forces are those of the ferromagnetic state that was calculated, at 0 K. Heat that the spins carry is left out, and so is their scattering of phonons. That scattering would lower the lattice's part, above all where the spins are disordered. In our test at 300 K, MnF₂, MnO and MnTe, and NiO and Fe₂O₃ with a U, came out at 0.7 to 1.4 times their measured conductivities, but Cr₂O₃ at 3.4 times.", "An element's sites are numbered in the order in which the structure lists them.", "Wavevectors q are in the reciprocal axes of the conventional cell.", "The remaining notes are on the crystal's structure and ground state.", "In our tests on five chlorides and bromides, the gap in r²SCAN with a U was up to 1.5 eV too narrow. We have tested no fluoride, whose gap may be several eV too narrow.", "r²SCAN+U can choose the wrong magnetic order, or give one to a crystal that really has none."], "caution": "Some of these results are doubtful; see the notes after them.", "structure": {"cell": {"a": 4.822, "b": 5.489, "c": 5.922, "alpha": 96.1, "beta": 100.01, "gamma": 104.5}, "sites": [["In", "1a", 0, 0, 0], ["Cr", "1a", 0.2692, 0.7944, 0.6004], ["B", "1a", 0.6797, 0.3293, 0.461], ["F", "1a", 0.0164, 0.8353, 0.3279], ["F", "1a", 0.459, 0.4487, 0.4368], ["F", "1a", 0.5255, 0.7656, 0.8785], ["F", "1a", 0.5902, 0.1038, 0.5623], ["F", "1a", 0.7515, 0.2659, 0.2523], ["F", "1a", 0.9331, 0.4835, 0.6244]], "relaxed_in": "r²SCAN+U (U = 1 eV on Cr)", "starting_structure": "a calculated one from the Alexandria database"}, "values": {"conductivity_W_per_m_K": null}, "ground_state": {"method": "r²SCAN+U", "program": "dft", "energy_above_hull_meV_per_atom": 92, "magnetic_order": "ferromagnetic", "kind_of_order_is_decided_in_this_method": false}, "notes_on_the_results": {"notes": ["The conductivity isn't settled, since at 300 K the calculated widths of its phonons are on average 49.3% of their frequencies, counting none as over 100%, and we trust this perturbation theory only up to 8%. Without four-phonon scattering, whose calculated rates are unsure once they are so high, the mean width would be 13.7%. The fitted force constants give no imaginary phonon.", "The solution itself came to 0.94 W/(m K), as a mean over directions. That and the figures below may be far off, and count as no values. In our tests, crystals that were too anharmonic mostly came out at 0.4 to 0.9 times their measured conductivities, but CuI at 4 times. The force constants were fitted to the forces in 296 randomly displaced supercells, with Born charges found by perturbation theory with PBEsol+U, on the crystal as relaxed in that, with a U of 2.8 eV on Cr.", "By direction, the solution came to 0.88 W/(m K) along a, 0.86 along b and 1.10 along c, and its principal values are 0.80, 0.90 and 1.13. The lowest lies 26° from b.", "The heat capacity is 1.96 MJ/(m³ K). In displacements as large as classical thermal motion's, the cubic forces are 19% of the harmonic ones. The strongest bonds set that figure, which says little of a loosely held atom. Over all the modes, most of which carry little heat, the phonons' widths are on average 49.3% of their frequencies, and would be 13.7% without four-phonon scattering. Four-phonon collisions make 46% of the scattering of those that carry the heat.", "Half of the heat is carried by phonons below 192 cm⁻¹, and nine tenths below 520, in a spectrum that reaches 1177 and whose widest gap runs from 570 to 769. Half is carried by free paths of over 0.39 nm, in modes that hold 3.4% of the heat capacity. Half is carried by phonons that are faster than 2.1 km/s, and half by those that live longer than 0.19 ps. These medians follow whichever modes still carry the heat, so more scattering can raise them.", "By frequency, in steps of 100 cm⁻¹ from zero, the shares of the heat are 27, 28, 25, 6, 2 and 10%, with 2% above 600. By branch, counted from the lowest at each wavevector, the first 6 carry 17, 5, 2, 1, 1 and 0%, and the other 21 together 74%.", "These are the 8 modes with the largest shares of the heat on this mesh of 1,089 wavevectors, each with its number of equivalent wavevectors, its frequency, speed and lifetime, and their joint share: branch 1 at q = (−1/11, 1/11, 1/9), ×2, 2 cm⁻¹, 5.5 km/s, 3.9 ps, 11.4%; branch 1 at q = (0, 0, 1/9), ×2, 9 cm⁻¹, 1.7 km/s, 2.2 ps, 0.7%; branch 2 at q = (0, 0, 1/9), ×2, 12 cm⁻¹, 2.7 km/s, 0.63 ps, 0.5%; branch 22 at q = (1/11, −1/11, 0), ×2, 530 cm⁻¹, 7.7 km/s, 0.20 ps, 0.5%; branch 1 at q = (0, 1/11, −1/9), ×2, 8 cm⁻¹, 1.2 km/s, 3.1 ps, 0.4%; branch 1 at q = (1/11, −1/11, 0), ×2, 6 cm⁻¹, 2.2 km/s, 0.74 ps, 0.4%; branch 22 at q = (1/11, 0, 0), ×2, 533 cm⁻¹, 7.5 km/s, 0.18 ps, 0.4%; branch 22 at q = (0, 1/11, 1/9), ×2, 532 cm⁻¹, 5.8 km/s, 0.28 ps, 0.4%. The modes nearest Γ also stand for the longer waves that the mesh misses, so their shares, and those of the lowest frequencies, depend on the mesh. The four-phonon rates are sampled at random, so the lifetime and share of a mode that is scattered mostly that way can be far off.", "It would be 26% higher without four-phonon scattering, the same with one isotope of each element, and the same by relaxation times, which treat every collision as resisting the flow. Tunnelling between modes gives 91% of it, or 0.86 W/(m K), which is left out of the shares of the heat above. In grains of 100 nm, whose walls scatter every phonon, it is 0.94 W/(m K), or 100% as much. That includes 0.86 W/(m K) of tunnelling, which was calculated again with the walls' scattering added to the modes' widths. Of the heat in those grains, tunnelling aside, half is carried below 192 cm⁻¹ and nine tenths below 521, and the lowest three branches carry 22%. With tunnelling, the conductivity within such a grain is 0.88 W/(m K) along a, 0.86 along b and 1.09 along c. Tunnelling isn't calculated again for the mean values without four-phonon scattering and with one isotope of each element, but is held at 0.86 W/(m K).", "By the fitted force constants, the lowest optical mode at Γ is 55 cm⁻¹, with 92% of its kinetic energy on F (42% on F4 and 33% on F2); and the lowest mode of the waves that double the cell, at q = (0, 1/2, 1/2), is 12 cm⁻¹, with 47% of its kinetic energy on In and 44% on F. Under 40 cm⁻¹ the fit can be off by tens of cm⁻¹, and can hide a weak instability. A mode can be low because its atoms are heavy, so these shares needn't show which atom is held most loosely.", "At 300 K its phonons are strongly damped. Heat then also shifts their frequencies, which is left out, and can change the value by a third or more. The widths and the four-phonon share may be too high, and the conductivity too low, since the crystal has stiff bonds, with phonons up to 1177 cm⁻¹, and where such bonds swing, as in a molecular ion, this method can overstate four-phonon scattering.", "In its harmonic spectrum, by frozen waves, a mode at Γ or on the zone's boundary is too soft, beside the calculation's noise, to be sure of its frequency or that it's real.", "The remaining notes are on the crystal's structure and ground state.", "The lowest calculated mixture of competing phases rests on the fitted energy of Cr, with which that metal's compounds are usually off by 0.1 eV for each of its atoms, and seldom by over 0.3. Alloys and other metal-rich compounds of Cr are left out in r²SCAN+U, and one of them might lower the mixture.", "The magnetic order is undecided, since the lowest states are too close to rank with confidence.", "The gap depends on the order: in r²SCAN+U and on the same k-points, another state, with opposed spins and no net moment, has a gap that is 0.15 eV wider."]}, "run_times": {"this_property": ["Drawing of randomly displaced supercells: 2 s on 4 vCPUs (AMD EPYC).", "r²SCAN+U single point, 166 runs (spin-polarised): from 7 s (45 atoms, 4 k-points) to 27 s (45 atoms, 12 k-points) on 16 vCPUs, summing to 38 min.", "r²SCAN+U single point, 134 runs (spin-polarised): from 15 s (27 atoms, 4 k-points) to 36 s (36 atoms, 6 k-points) on 4 vCPUs (AMD EPYC), summing to 54 min.", "PBEsol+U single point, 4 runs (9 atoms, spin-polarised): from 9 s (36 k-points, light settings) to 14 s (72 k-points) on 4 vCPUs (AMD EPYC), summing to 47 s.", "PBEsol+U single point (9 atoms, 280 k-points, spin-polarised): 17 s on 16 vCPUs (AMD EPYC).", "PBEsol+U search for the lowest filling of the orbitals, 2 runs (9 atoms, 18 k-points, spin-polarised, light settings): 7 to 9 s each on 4 vCPUs (AMD EPYC).", "PBEsol+U relaxation (9 atoms, 72 k-points, spin-polarised, 10 steps): 20 s on 16 vCPUs (AMD EPYC).", "PBEsol+U single point with band energies, 3 runs (9 atoms, 280 k-points, spin-polarised): from 12 s (bands at 74 k-points) to 22 s (bands at 241 k-points) on 16 vCPUs (AMD EPYC), summing to 49 s.", "PBEsol+U DFPT permittivity and Born charges with their ground state (9 atoms, 96 k-points, further k-points of its own for the field's response, spin-polarised): 27 s on 16 vCPUs (AMD EPYC).", "phono3py and FourPhonon, phonon Boltzmann transport with three-phonon scattering and randomly sampled four-phonon processes, after a fit of force constants to given forces (9 atoms, 1,089 three-phonon q-points): 14 min on 16 vCPUs (AMD EPYC).", "Together these used 18 vCPU-hours."]}}